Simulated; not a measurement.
{"formula": "Y2SeF4", "space_group": "R-3m", "property": "electronic permittivity and Born charges", "method": {"name": "HSE06 perturbation theory, with the ions held, on the structure from r²SCAN", "program": "dft", "known_error": "In our tests of HSE06 on 19 crystals without moments, the electronic permittivity was typically 2% from the measured one, and at worst 35% too low."}, "notes": ["The indices and the reflectance, at normal incidence, hold well below the gap and above the vibrations, and the polarisability is by Clausius and Mossotti's relation. A single permittivity is a mean over directions, and the single index and the reflectance follow from the mean electronic permittivity. The principal indices are listed lowest first, and the birefringence is their spread.", "Tensors have x along a and y in the plane of a and b, and a Born tensor is that of the atom at its site's listed position, with a row for each direction of the field. An element's sites are numbered in the structure's order.", "The structure's stability wasn't tested in HSE06.", "The remaining notes are on the crystal's structure and ground state.", "The gap of a halide in r²SCAN is typically 25 to 35% too narrow, by our tests."], "values": {"electronic_permittivity": 3.97, "refractive_index": 1.99, "principal_refractive_indices": [1.92, 2.026, 2.026], "birefringence": 0.106, "reflectance_below_the_gap": 0.11, "electronic_polarisability_Å3_per_formula_unit": 11.9, "electronic_permittivity_tensor": [[4.1, 0, 0], [0, 4.1, 0], [0, 0, 3.69]], "born_charges_e": [{"site": "Y", "mean": 4.01, "tensor": [[3.98, 0, 0], [0, 3.98, 0], [0, 0, 4.07]]}, {"site": "Se", "mean": -2.04, "tensor": [[-2.2, 0, 0], [0, -2.2, 0], [0, 0, -1.72]]}, {"site": "F1", "mean": -1.48, "tensor": [[-1.1, 0, 0], [0, -1.1, 0], [0, 0, -2.22]]}, {"site": "F2", "mean": -1.51, "tensor": [[-1.78, 0, 0], [0, -1.78, 0], [0, 0, -0.99]]}]}, "structure": {"cell": {"a": 3.949, "c": 22.262}, "sites": [["Y", "6c", 0, 0, 0.2418], ["Se", "3a", 0, 0, 0], ["F", "6c", 0, 0, 0.1401], ["F", "6c", 0, 0, 0.4315]], "relaxed_in": "r²SCAN", "starting_structure": "a guess, made by putting other elements into another crystal's structure, and relaxing or resizing it with learned potentials"}, "ground_state": {"method": "r²SCAN", "program": "dft", "energy_above_hull_meV_per_atom": 22, "magnetic_order": "none"}, "run_times": {"this_property": ["HSE06 single point (7 atoms, 32 k-points): 5 s on 16 vCPUs (Intel Xeon).", "HSE06 DFPT permittivity and Born charges with their ground state (7 atoms, 32 k-points, further k-points of its own for the field's response): 32 s on 16 vCPUs (Intel Xeon).", "Together these used 9.9 vCPU-minutes."]}}